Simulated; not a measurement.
{"formula": "Cr5(PO4)4", "space_group": "P-1", "property": "relaxed structure and formation energy", "method": {"name": "r²SCAN+U (U = 1 eV on Cr)", "program": "dft", "known_error": "On oxides and halides with a U in our tests, it missed measured formation enthalpies by 0.03 eV per atom and volumes by 1% on average. Its competing phases and elements may have used any of our builds. Put on one zero, their energies agreed within 0.13 meV per atom in nine of ten, but about one magnetic run in fifty ended in another state."}, "notes": ["A learned potential took the relaxation's first steps, and DFT finished it. No distortion of lower symmetry was looked for, except any that an order of spins or orbitals brings, so the crystal may be unstable against one.", "The hull is built from a list of measured and predicted phases of these elements, in the same method. Most of those were relaxed by a learned potential and then loosely by DFT, which in a few left the potential's cell as it was.", "The energies of the metals with a U, and of O₂, F₂ and Cl₂, each have a shift that is fitted to measured formation enthalpies.", "A label such as Cr1 counts that element's sites, in the structure's order.", "The formation energy is relative to Cr's fitted energy, black P (measured enthalpies usually start from red P or else from white P, which lies higher) and O₂'s fitted energy.", "Our list of phases has no other structure of this formula, so none was compared.", "In our tests on oxides, the gap in r²SCAN with a U missed measured ones by 0.5 eV on average, and was about as often too wide as too narrow.", "r²SCAN+U can choose the wrong magnetic order, or give one to a crystal that really has none."], "caution": "Some of these results are doubtful; see the notes after them.", "values": {"formation_energy_eV_per_atom": -2.35, "energy_above_hull_meV_per_atom": 45, "band_gap_eV": 1.33, "gap_is_direct": false, "least_direct_gap_eV": 1.34, "density_g_per_cm3": 3.55, "volume_Å3_per_atom": 11.96, "magnetic_order": "ferrimagnetic", "kind_of_order_is_decided_in_this_method": false, "net_moment_μB_per_formula_unit": 4.0, "dimensions_of_bonding": 3, "is_polar": false, "nearest_neighbours_Å": {"P–O": 1.5, "Cr–O": 1.95}, "neighbours": {"Cr1": "6 O (2 at 1.98, 2 at 2.13 and 2 at 2.58 Å)", "Cr2": "6 O at 1.95 to 2.04 Å [CrO₆ octahedron, angles 71 to 102°]", "Cr3": "5 O (4 at 2.01 to 2.08 and 1 at 2.35 Å) [1 more O at 2.94 Å]", "P1 and P2": "4 O at 1.50 to 1.58 Å", "O1, O2, O6 and O7": "1 P at 1.54 to 1.58 Å and 2 Cr at 2.01 to 2.13 Å", "O3 and O8": "1 P at 1.54 to 1.55 Å and 2 Cr (1 at 1.95 to 1.97 and 1 at 2.35 to 2.58 Å)", "O4 and O5": "1 P at 1.50 Å and 1 Cr at 1.98 to 2.01 Å (P–O–Cr 134 to 159°)"}, "shortest_distances_of_other_pairs_Å": {"Cr–Cr": 3.07}, "lowest_mixture_of_other_formulas": [{"formula": "CrPO4", "space_group": "Imma", "share_of_atoms": 0.816, "formation_energy_eV_per_atom": -2.47, "structure_is_from": "the Materials Project"}, {"formula": "Cr2O3", "space_group": "R-3c", "share_of_atoms": 0.16, "formation_energy_eV_per_atom": -2.375, "structure_is_from": "the Materials Project"}, {"formula": "P", "share_of_atoms": 0.024}], "energy_above_that_mixture_meV_per_atom": 45}, "structure": {"cell": {"a": 5.111, "b": 7.924, "c": 8.124, "alpha": 112.59, "beta": 92, "gamma": 98.46}, "sites": [["Cr", "1a", 0, 0, 0], ["Cr", "2i", 0.1127, 0.2556, 0.7659], ["Cr", "2i", 0.3711, 0.5874, 0.3476], ["P", "2i", 0.1296, 0.1941, 0.4193], ["P", "2i", 0.3606, 0.6939, 0.9711], ["O", "2i", 0.044, 0.0039, 0.2635], ["O", "2i", 0.0941, 0.7487, 0.4552], ["O", "2i", 0.1971, 0.6556, 0.1137], ["O", "2i", 0.2656, 0.8358, 0.9149], ["O", "2i", 0.2354, 0.3363, 0.3482], ["O", "2i", 0.3356, 0.1759, 0.5579], ["O", "2i", 0.3248, 0.504, 0.8024], ["O", "2i", 0.3419, 0.2519, 0.9611]], "relaxed_in": "r²SCAN+U (U = 1 eV on Cr)", "before_relaxation": {"source": "a calculated one from the Materials Project", "space_group": "P-1", "cell": {"a": 5.196, "b": 8.088, "c": 8.364, "alpha": 113.64, "beta": 91.67, "gamma": 99.13}, "sites": [["Cr", "1a", 0, 0, 0], ["Cr", "2i", 0.1162, 0.2486, 0.7654], ["Cr", "2i", 0.3545, 0.5844, 0.3348], ["P", "2i", 0.1414, 0.198, 0.4266], ["P", "2i", 0.3594, 0.6944, 0.9759], ["O", "2i", 0.0484, 0.0116, 0.2662], ["O", "2i", 0.0817, 0.7451, 0.4497], ["O", "2i", 0.199, 0.66, 0.1187], ["O", "2i", 0.2494, 0.8224, 0.9131], ["O", "2i", 0.2601, 0.3436, 0.367], ["O", "2i", 0.3374, 0.1714, 0.5594], ["O", "2i", 0.3377, 0.5003, 0.8156], ["O", "2i", 0.345, 0.2367, 0.9556]]}}, "notes_on_the_results": {"notes": ["Through its 6 O, Cr1 shares edges with 2 Cr, and corners with 6 P. Through its 6 O, Cr2 shares edges with 3 Cr and 1 P, and corners with 4 P. Through its 5 O, Cr3 shares edges with 2 Cr, and corners with 5 P. Through its 4 O, P1 shares an edge with 1 Cr, and corners with 5 Cr. Through its 4 O, P2 shares corners with 7 Cr.", "The magnetic order is undecided, since the lowest states are too close to rank with confidence.", "The gap depends on the order: in r²SCAN+U and on the same k-points, another state, with opposed spins and no net moment, has a gap that is 0.06 eV narrower.", "In its magnetic order, a distortion shifts atoms by up to 0.01 Å, which is averaged out in the structure that is given.", "Occupations of the d shells' natural orbitals, out of 1 for each spin, with U = 1 eV on Cr: Cr1, majority 0.99, 0.98 × 2, 0.96, 0.20 and minority 0.15, 0.06, 0.05, 0.04, 0.02; Cr2, majority 0.98 × 3, 0.29, 0.27 and minority 0.23, 0.22, 0.09 × 2, 0.08; Cr3, majority 0.99, 0.98 × 2, 0.96, 0.20 and minority 0.14, 0.07, 0.05, 0.04, 0.03.", "The electrons with a U may settle in several states, and this is the lowest that a search found in this cell.", "The band gap is indirect, from a point near k = (−0.47, 0.31, 0.3) to a point near k = (0.17, −0.37, 0.07). Both edges of the gap belong to the majority spin. The least direct gap within one spin lies at a point near k = (−0.38, 0.35, 0.11). Here k is in the reciprocal axes of the conventional cell."]}, "run_times": {"relaxation_and_ground_state": ["The learned potential PET-OMat, first guess at the structure, which DFT may not use (25 atoms): 9 s on 4 vCPUs (AMD EPYC).", "r²SCAN+U single point, 52 runs (spin-polarised): from 9 s (25 atoms, 45 k-points, light settings) to 65 s (25 atoms, 160 k-points) on 16 vCPUs, summing to 18 min.", "r²SCAN+U search for the lowest filling of the orbitals, 2 runs (25 atoms, 12 k-points, spin-polarised, light settings): 50 to 93 s each on 4 vCPUs (AMD EPYC).", "r²SCAN+U relaxation, 3 runs (spin-polarised): from 35 s (25 atoms, 36 k-points, 9 steps) to 64 s (50 atoms, 20 k-points, 8 steps) on 16 vCPUs (AMD EPYC), summing to 2.4 min.", "r²SCAN+U single point with band energies, 2 runs (25 atoms, 160 k-points, spin-polarised): 76 s (bands at 53 k-points) and 1.9 min (bands at 152 k-points) on 16 vCPUs (AMD EPYC).", "Together these used 6.5 vCPU-hours."]}}